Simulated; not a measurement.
{"formula": "Sr2Co(OH)6", "space_group": "P2_1/c", "property": "relaxed structure and formation energy", "method": {"name": "r²SCAN+U (U = 2.3 eV on Co)", "program": "dft", "known_error": "On oxides and halides with a U in our tests, it missed measured formation enthalpies by 0.03 eV per atom and volumes by 1% on average. Its competing phases and elements may have used any of our builds. Put on one zero, their energies agreed within 0.13 meV per atom in nine of ten, but about one magnetic run in fifty ended in another state."}, "notes": ["The hull is built from a list of measured and predicted phases of these elements, in the same method. Most of those were relaxed by a learned potential and then loosely by DFT, which in a few left the potential's cell as it was.", "The energies of the metals with a U, and of O₂, F₂ and Cl₂, each have a shift that is fitted to measured formation enthalpies.", "The formation energy leaves out zero-point energy, which matters with so much hydrogen.", "A label such as O1 counts that element's sites, in the structure's order.", "Our list of phases has no other structure of this formula, so none was compared.", "In our tests on oxides, the gap in r²SCAN with a U missed measured ones by 0.5 eV on average, and was about as often too wide as too narrow.", "r²SCAN+U can choose the wrong magnetic order, or give one to a crystal that really has none."], "caution": "Some of these results are doubtful; see the notes after them.", "values": {"formation_energy_eV_per_atom": -1.765, "energy_above_hull_meV_per_atom": 0, "band_gap_eV": 3.68, "gap_is_direct": false, "least_direct_gap_eV": 3.71, "density_g_per_cm3": 3.9, "volume_Å3_per_atom": 9.53, "magnetic_order": "antiferromagnetic", "kind_of_order_is_decided_in_this_method": true, "net_moment_μB_per_formula_unit": 0.0, "dimensions_of_bonding": 3, "is_polar": false, "nearest_neighbours_Å": {"O–H": 0.97, "Co–O": 2.05, "Sr–O": 2.51}, "neighbours": {"Sr": "8 O at 2.51 to 2.86 Å [1 more O at 3.34 Å]", "Co": "6 O (2 at 2.05, 2 at 2.11 and 2 at 2.27 Å) [CoO₆ octahedron, uneven bonds]", "O1": "1 H at 0.97 Å, 1 Co at 2.11 Å and 2 Sr at 2.53 and 2.57 Å", "O2 and O3": "1 H at 0.97 Å, 1 Co at 2.05 to 2.27 Å and 3 Sr at 2.51 to 2.86 Å", "H1, H2 and H3": "1 O at 0.97 Å, facing 1 O at 2.06 to 2.16 Å (O–H···O 154 to 179°)"}, "shortest_distances_of_other_pairs_Å": {"Sr–Co": 3.31, "Sr–Sr": 3.96}, "lowest_mixture_of_other_formulas": [{"formula": "Sr(OH)2·H2O", "space_group": "Pmc2_1", "share_of_atoms": 0.533, "formation_energy_eV_per_atom": -1.694, "structure_is_from": "the Materials Project"}, {"formula": "Sr(OH)2", "space_group": "Pnma", "share_of_atoms": 0.333, "formation_energy_eV_per_atom": -2.032, "structure_is_from": "the Materials Project"}, {"formula": "CoO", "space_group": "P6_3mc", "share_of_atoms": 0.133, "formation_energy_eV_per_atom": -1.233, "structure_is_from": "the Materials Project"}], "energy_above_that_mixture_meV_per_atom": -19}, "measured": ["Measured at 298 K: a = 5.764 Å, b = 6.135 Å, c = 9.873 Å and β = 124.91° (Chance et al., Inorganic Chemistry, 2013; COD 4336398). The relaxed volume is 0.1% smaller. In the measured cell, the relaxed fractional coordinates put every atom but H within 0.06 Å of its measured place, and every H within 0.20 Å. A measured place of H is often rough, above all where it was found with X-rays, which hardly see H and put it too near the atom that it is bonded to.", "Measured: volume 9.54 Å³/atom (298 K, diffraction)."], "structure": {"cell": {"a": 5.726, "b": 6.175, "c": 9.884, "beta": 125.07}, "sites": [["Sr", "4e", 0.2804, 0.0743, 0.7472], ["Co", "2a", 0, 0, 0], ["O", "4e", 0.1438, 0.0295, 0.2494], ["O", "4e", 0.2209, 0.7158, 0.0489], ["O", "4e", 0.3726, 0.2047, 0.0524], ["H", "4e", 0.2993, 0.5722, 0.8128], ["H", "4e", 0.2768, 0.1854, 0.4672], ["H", "4e", 0.3066, 0.7111, -0.0114]], "relaxed_in": "r²SCAN+U (U = 2.3 eV on Co)", "before_relaxation": {"source": "a measured one from the Crystallography Open Database", "space_group": "P2_1/c", "cell": {"a": 5.764, "b": 6.135, "c": 9.873, "beta": 124.91}, "sites": [["Sr", "4e", 0.2819, 0.0757, 0.7503], ["Co", "2a", 0, 0, 0], ["O", "4e", 0.1398, 0.0305, 0.2481], ["O", "4e", 0.2229, 0.7146, 0.0524], ["O", "4e", 0.3664, 0.199, 0.054], ["H", "4e", 0.267, 0.556, 0.8], ["H", "4e", 0.288, 0.205, 0.486], ["H", "4e", 0.3, 0.705, 0.006]]}}, "notes_on_the_results": {"notes": ["DFT reaches this structure both by itself and after a learned potential has taken the relaxation's first steps. No distortion of lower symmetry was looked for, except any that an order of spins or orbitals brings, so the crystal may be unstable against one.", "Through its 8 O, Sr shares a face with 1 Co, edges with 4 Sr and 2 Co, and corners with 6 Sr and 1 Co. Through its 6 O, Co shares faces with 2 Sr, edges with 4 Sr, and corners with 2 Sr.", "The formation energy is relative to fcc Sr (ferromagnetic in r²SCAN, unlike the real metal; the moments lower that metal by about 8 meV per Sr atom), Co's fitted energy, O₂'s fitted energy and H₂ molecules.", "The CoO in the mixture lies 4 meV per atom below its usual form, which is in space group Fm-3m (COD 1533087).", "Occupations of the d shells' natural orbitals, out of 1 for each spin, with U = 2.3 eV on Co: Co, majority 1.00 × 4, 0.99 and minority 1.00, 0.99, 0.13, 0.09, 0.04.", "The electrons with a U may settle in several states, and this is the lowest that a search found in this cell.", "The band gap is indirect, from Γ to the zone-boundary point k = (0.5, 0, 0). The least direct gap lies at Γ. Here k is in the reciprocal axes of the conventional cell."]}, "run_times": {"relaxation_and_ground_state": ["The learned potential PET-OMat, first guess at the structure, which DFT may not use (30 atoms): 9 s on 4 vCPUs (Intel Xeon).", "r²SCAN+U single point, 19 runs (spin-polarised): from 9 s (30 atoms, 36 k-points, light settings) to 46 s (30 atoms, 140 k-points) on 16 vCPUs (AMD EPYC), summing to 5.0 min.", "r²SCAN+U single point (30 atoms, 36 k-points, light settings): 11 s on 4 vCPUs (AMD EPYC).", "r²SCAN+U search for the lowest filling of the orbitals, 3 runs (30 atoms, 12 k-points, spin-polarised, light settings): 24 s to 3.4 min each on 4 vCPUs (AMD EPYC), summing to 5.3 min.", "r²SCAN+U relaxation, 2 runs (30 atoms, spin-polarised, 7 steps): 16 s (24 k-points) and 20 s (36 k-points) on 16 vCPUs (AMD EPYC).", "r²SCAN+U single point with band energies, 2 runs (30 atoms, 140 k-points, spin-polarised): 33 s (bands at 29 k-points) and 52 s (bands at 147 k-points) on 16 vCPUs (AMD EPYC).", "Together these used 2.2 vCPU-hours."]}}